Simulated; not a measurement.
{"material": "amorphous Ga₀.₉Sn₀.₁O₁.₅₅ on 4H-SiC", "family": "amorphous insulators on GaN and silicon carbide", "design": {"channel": "4H-SiC", "host": "Ga", "guest": "Sn", "share": 0.1, "nitrogen": 0}, "what": "one periodic stack of amorphous Ga₀.₉Sn₀.₁O₁.₅₅ and 4H-SiC(0001), with two interfaces", "formula": "Ga40Sn4C120H24O80Si120", "method": "Quenched from the melt with the learned potential PET-MAD, and partly relaxed in r²SCAN with the channel's inner planes held. The barriers use this stack's line-up, HSE06 edges for the channel, and dielectric-dependent PBE0 edges for the vibrating glass. The channel is two mirrored halves, whose backs are capped with hydrogen and face each other across a gap.", "check_against_measurements": {"summary": "Barriers for holes were compared with 18 photoemission values from three groups, mostly of simple oxides on GaN. A change of insulator within one group's values was 0.63 eV off, against 1.03 eV for predicting no change, but among the metal oxides alone it was hardly better than predicting no change. Barriers for electrons failed the same check (1.6 eV off, no better than no change), and oxynitrides, the interface's own dipole and the other properties are unchecked.", "properties": {"barrier for holes": {"bar": "missed, with an error in a change of 0.63 eV, where 0.5 was allowed and predicting no change gives 1.03", "least_change_taken_as_resolved": "0.65 eV"}}, "failed": {"barrier for electrons": "an error in a change of 1.63 eV, against a bar of 0.50 and 1.60 for predicting no change"}}, "known_limit": "Against 12 measured cases on GaN and SiC, ten of this method's conduction edges were within about 0.8 eV, as often high as low. MgO's was about 3 eV too low, and that of an oxide of Al and Ti 1.5 eV too high. So a change in the barrier for electrons between insulators was no better than predicting none.", "caveats": ["By our own rule, a cell is partly crystallised if its cations' strongest Bragg peak is over half a perfect crystal's. Glassy ones have 0.15 to 0.4 of it, and some lie between.", "The hybrid's gaps of these glasses can miss those of real films by about 2 eV either way. Silica's is 9.9 eV against a measured 8.9 (Afanas'ev and Stesmans, 2000), and MgO's barriers on GaN are 2.3 eV for holes and 0.1 for electrons, against a measured 1.2 and 2.8 (Supardan and colleagues, 2019)."], "quench_ps": 13.8, "partly_crystallised": false, "strongest_bragg_peak_of_the_cations": 0.345, "barriers_ev": {"electrons": -0.548, "holes": 1.749}, "r2scan_gap_at_one_k_point_ev": 0.014, "largest_force_left_ev_angstrom": 0.093, "structure_from_learned_potential": {"lattice_angstrom": [[9.228, 5.328, 0.0], [-9.228, 5.328, 0.0], [0.0, 0.0, 45.171]], "sites_fractional": [["Si", 0.9946, 0.5005, 0.6065], ["Si", 0.1664, 0.8433, 0.6083], ["Si", 0.9971, 0.0013, 0.6067], ["Si", 0.1656, 0.3414, 0.607], ["Si", 0.3334, 0.6711, 0.6074], ["Si", 0.3365, 0.1731, 0.6071], ["Si", 0.497, 0.5033, 0.6075], ["Si", 0.6651, 0.8396, 0.6073], ["Si", 0.4968, 0.0031, 0.6075], ["Si", 0.6655, 0.3428, 0.6068], ["Si", 0.8351, 0.6737, 0.6062], ["Si", 0.8337, 0.1706, 0.6069], ["C", 0.1652, 0.6715, 0.5946], ["C", 0.3336, 0.005, 0.5927], ["C", 0.1664, 0.1712, 0.5941], ["C", 0.3327, 0.5053, 0.5925], ["C", 0.4984, 0.8377, 0.5929], ["C", 0.499, 0.3388, 0.5921], ["C", 0.6651, 0.6714, 0.5936], ["C", 0.832, 0.0035, 0.5925], ["C", 0.6652, 0.1712, 0.5942], ["C", 0.8324, 0.5053, 0.5918], ["C", 0.0009, 0.8386, 0.592], ["C", 0.9982, 0.3362, 0.5921], ["Si", 0.1664, 0.6677, 0.5519], ["Si", 0.3333, 0.0007, 0.5513], ["Si", 0.1667, 0.1675, 0.5517], ["Si", 0.3333, 0.501, 0.5512], ["Si", 0.4996, 0.834, 0.5513], ["Si", 0.4998, 0.3343, 0.551], ["Si", 0.6662, 0.6674, 0.5516], ["Si", 0.833, 0.0003, 0.5511], ["Si", 0.6662, 0.1674, 0.5517], ["Si", 0.8331, 0.5008, 0.5508], ["Si", 0.0004, 0.8342, 0.551], ["Si", 0.9996, 0.3336, 0.5509], ["C", 0.1667, 0.5, 0.5371], ["C", 0.3333, 0.8333, 0.5371], ["C", 0.1667, 1.0, 0.5371], ["C", 0.3333, 0.3333, 0.5371], ["C", 0.5, 0.6667, 0.5371], ["C", 0.5, 0.1667, 0.5371], ["C", 0.6667, 0.5, 0.5371], ["C", 0.8333, 0.8333, 0.5371], ["C", 0.6667, 1.0, 0.5371], ["C", 0.8333, 0.3333, 0.5371], ["C", 0.0, 0.6667, 0.5371], ["C", 0.0, 0.1667, 0.5371], ["Si", 0.1667, 0.5, 0.4952], ["Si", 0.3333, 0.8333, 0.4952], ["Si", 0.1667, 1.0, 0.4952], ["Si", 0.3333, 0.3333, 0.4952], ["Si", 0.5, 0.6667, 0.4952], ["Si", 0.5, 0.1667, 0.4952], ["Si", 0.6667, 0.5, 0.4952], ["Si", 0.8333, 0.8333, 0.4952], ["Si", 0.6667, 1.0, 0.4952], ["Si", 0.8333, 0.3333, 0.4952], ["Si", 0.0, 0.6667, 0.4952], ["Si", 0.0, 0.1667, 0.4952], ["C", 0.1667, 0.6667, 0.4812], ["C", 0.3333, 0.0, 0.4812], ["C", 0.1667, 0.1667, 0.4812], ["C", 0.3333, 0.5, 0.4812], ["C", 0.5, 0.8333, 0.4812], ["C", 0.5, 0.3333, 0.4812], ["C", 0.6667, 0.6667, 0.4812], ["C", 0.8333, 0.0, 0.4812], ["C", 0.6667, 0.1667, 0.4812], ["C", 0.8333, 0.5, 0.4812], ["C", 0.0, 0.8333, 0.4812], ["C", 0.0, 0.3333, 0.4812], ["Si", 0.1667, 0.6667, 0.4394], ["Si", 0.3333, 0.0, 0.4394], ["Si", 0.1667, 0.1667, 0.4394], ["Si", 0.3333, 0.5, 0.4394], ["Si", 0.5, 0.8333, 0.4394], ["Si", 0.5, 0.3333, 0.4394], ["Si", 0.6667, 0.6667, 0.4394], ["Si", 0.8333, 0.0, 0.4394], ["Si", 0.6667, 0.1667, 0.4394], ["Si", 0.8333, 0.5, 0.4394], ["Si", 0.0, 0.8333, 0.4394], ["Si", 0.0, 0.3333, 0.4394], ["C", 1.0, 0.5, 0.4256], ["C", 0.1667, 0.8333, 0.4256], ["C", 0.0, 0.0, 0.4256], ["C", 0.1667, 0.3333, 0.4256], ["C", 0.3333, 0.6667, 0.4256], ["C", 0.3333, 0.1667, 0.4256], ["C", 0.5, 0.5, 0.4256], ["C", 0.6667, 0.8333, 0.4256], ["C", 0.5, 1.0, 0.4256], ["C", 0.6667, 0.3333, 0.4256], ["C", 0.8333, 0.6667, 0.4256], ["C", 0.8333, 0.1667, 0.4256], ["Si", 1.0, 0.5, 0.3837], ["Si", 0.1667, 0.8333, 0.3837], ["Si", 0.0, 0.0, 0.3837], ["Si", 0.1667, 0.3333, 0.3837], ["Si", 0.3333, 0.6667, 0.3837], ["Si", 0.3333, 0.1667, 0.3837], ["Si", 0.5, 0.5, 0.3837], ["Si", 0.6667, 0.8333, 0.3837], ["Si", 0.5, 1.0, 0.3837], ["Si", 0.6667, 0.3333, 0.3837], ["Si", 0.8333, 0.6667, 0.3837], ["Si", 0.8333, 0.1667, 0.3837], ["C", 0.1667, 0.6667, 0.3698], ["C", 0.3333, 0.0, 0.3698], ["C", 0.1667, 0.1667, 0.3698], ["C", 0.3333, 0.5, 0.3698], ["C", 0.5, 0.8333, 0.3698], ["C", 0.5, 0.3333, 0.3698], ["C", 0.6667, 0.6667, 0.3698], ["C", 0.8333, 0.0, 0.3698], ["C", 0.6667, 0.1667, 0.3698], ["C", 0.8333, 0.5, 0.3698], ["C", 0.0, 0.8333, 0.3698], ["C", 0.0, 0.3333, 0.3698], ["H", 0.1667, 0.6667, 0.3461], ["H", 0.3333, 0.0, 0.3461], ["H", 0.1667, 0.1667, 0.3461], ["H", 0.3333, 0.5, 0.3461], ["H", 0.5, 0.8333, 0.3461], ["H", 0.5, 0.3333, 0.3461], ["H", 0.6667, 0.6667, 0.3461], ["H", 0.8333, 0.0, 0.3461], ["H", 0.6667, 0.1667, 0.3461], ["H", 0.8333, 0.5, 0.3461], ["H", 0.0, 0.8333, 0.3461], ["H", 0.0, 0.3333, 0.3461], ["Si", 0.9966, 0.4963, 0.9992], ["Si", 0.1656, 0.8288, 0.9992], ["Si", 0.9987, 0.9968, 0.998], ["Si", 0.1671, 0.3317, 0.9984], ["Si", 0.332, 0.665, 0.999], ["Si", 0.3317, 0.1636, 0.9997], ["Si", 0.4974, 0.4974, 0.0005], ["Si", 0.6651, 0.8294, 0.0001], ["Si", 0.5, 0.9955, 0.9985], ["Si", 0.6638, 0.3304, 0.9998], ["Si", 0.833, 0.6634, 0.0009], ["Si", 0.8301, 0.1622, 0.9995], ["C", 0.1646, 0.6627, 0.0137], ["C", 0.3329, 0.996, 0.0131], ["C", 0.1645, 0.1642, 0.0134], ["C", 0.3318, 0.4988, 0.0138], ["C", 0.4988, 0.8303, 0.0139], ["C", 0.4978, 0.3315, 0.0141], ["C", 0.6657, 0.6634, 0.0143], ["C", 0.8321, 0.9968, 0.0135], ["C", 0.6637, 0.1627, 0.0139], ["C", 0.8319, 0.497, 0.0145], ["C", 0.0004, 0.8314, 0.0136], ["C", 0.9988, 0.3304, 0.0129], ["Si", 0.1662, 0.6659, 0.0553], ["Si", 0.3334, 0.9991, 0.0551], ["Si", 0.1659, 0.1662, 0.055], ["Si", 0.3329, 0.4998, 0.0554], ["Si", 0.4998, 0.833, 0.0554], ["Si", 0.4996, 0.3331, 0.0555], ["Si", 0.6664, 0.6661, 0.0558], ["Si", 0.8334, 0.9997, 0.0552], ["Si", 0.6658, 0.1656, 0.0553], ["Si", 0.8333, 0.4995, 0.0557], ["Si", 0.0005, 0.8334, 0.0553], ["Si", 0.9999, 0.3329, 0.0549], ["C", 0.1667, 0.5, 0.0696], ["C", 0.3333, 0.8333, 0.0696], ["C", 0.1667, 1.0, 0.0696], ["C", 0.3333, 0.3333, 0.0696], ["C", 0.5, 0.6667, 0.0696], ["C", 0.5, 0.1667, 0.0696], ["C", 0.6667, 0.5, 0.0696], ["C", 0.8333, 0.8333, 0.0696], ["C", 0.6667, 1.0, 0.0696], ["C", 0.8333, 0.3333, 0.0696], ["C", 0.0, 0.6667, 0.0696], ["C", 0.0, 0.1667, 0.0696], ["Si", 0.1667, 0.5, 0.1115], ["Si", 0.3333, 0.8333, 0.1115], ["Si", 0.1667, 1.0, 0.1115], ["Si", 0.3333, 0.3333, 0.1115], ["Si", 0.5, 0.6667, 0.1115], ["Si", 0.5, 0.1667, 0.1115], ["Si", 0.6667, 0.5, 0.1115], ["Si", 0.8333, 0.8333, 0.1115], ["Si", 0.6667, 1.0, 0.1115], ["Si", 0.8333, 0.3333, 0.1115], ["Si", 0.0, 0.6667, 0.1115], ["Si", 0.0, 0.1667, 0.1115], ["C", 0.1667, 0.6667, 0.1254], ["C", 0.3333, 0.0, 0.1254], ["C", 0.1667, 0.1667, 0.1254], ["C", 0.3333, 0.5, 0.1254], ["C", 0.5, 0.8333, 0.1254], ["C", 0.5, 0.3333, 0.1254], ["C", 0.6667, 0.6667, 0.1254], ["C", 0.8333, 0.0, 0.1254], ["C", 0.6667, 0.1667, 0.1254], ["C", 0.8333, 0.5, 0.1254], ["C", 0.0, 0.8333, 0.1254], ["C", 0.0, 0.3333, 0.1254], ["Si", 0.1667, 0.6667, 0.1672], ["Si", 0.3333, 0.0, 0.1672], ["Si", 0.1667, 0.1667, 0.1672], ["Si", 0.3333, 0.5, 0.1672], ["Si", 0.5, 0.8333, 0.1672], ["Si", 0.5, 0.3333, 0.1672], ["Si", 0.6667, 0.6667, 0.1672], ["Si", 0.8333, 0.0, 0.1672], ["Si", 0.6667, 0.1667, 0.1672], ["Si", 0.8333, 0.5, 0.1672], ["Si", 0.0, 0.8333, 0.1672], ["Si", 0.0, 0.3333, 0.1672], ["C", 1.0, 0.5, 0.181], ["C", 0.1667, 0.8333, 0.181], ["C", 0.0, 0.0, 0.181], ["C", 0.1667, 0.3333, 0.181], ["C", 0.3333, 0.6667, 0.181], ["C", 0.3333, 0.1667, 0.181], ["C", 0.5, 0.5, 0.181], ["C", 0.6667, 0.8333, 0.181], ["C", 0.5, 1.0, 0.181], ["C", 0.6667, 0.3333, 0.181], ["C", 0.8333, 0.6667, 0.181], ["C", 0.8333, 0.1667, 0.181], ["Si", 1.0, 0.5, 0.223], ["Si", 0.1667, 0.8333, 0.223], ["Si", 0.0, 0.0, 0.223], ["Si", 0.1667, 0.3333, 0.223], ["Si", 0.3333, 0.6667, 0.223], ["Si", 0.3333, 0.1667, 0.223], ["Si", 0.5, 0.5, 0.223], ["Si", 0.6667, 0.8333, 0.223], ["Si", 0.5, 1.0, 0.223], ["Si", 0.6667, 0.3333, 0.223], ["Si", 0.8333, 0.6667, 0.223], ["Si", 0.8333, 0.1667, 0.223], ["C", 0.1667, 0.6667, 0.2369], ["C", 0.3333, 0.0, 0.2369], ["C", 0.1667, 0.1667, 0.2369], ["C", 0.3333, 0.5, 0.2369], ["C", 0.5, 0.8333, 0.2369], ["C", 0.5, 0.3333, 0.2369], ["C", 0.6667, 0.6667, 0.2369], ["C", 0.8333, 0.0, 0.2369], ["C", 0.6667, 0.1667, 0.2369], ["C", 0.8333, 0.5, 0.2369], ["C", 0.0, 0.8333, 0.2369], ["C", 0.0, 0.3333, 0.2369], ["H", 0.1667, 0.6667, 0.2606], ["H", 0.3333, 0.0, 0.2606], ["H", 0.1667, 0.1667, 0.2606], ["H", 0.3333, 0.5, 0.2606], ["H", 0.5, 0.8333, 0.2606], ["H", 0.5, 0.3333, 0.2606], ["H", 0.6667, 0.6667, 0.2606], ["H", 0.8333, 0.0, 0.2606], ["H", 0.6667, 0.1667, 0.2606], ["H", 0.8333, 0.5, 0.2606], ["H", 0.0, 0.8333, 0.2606], ["H", 0.0, 0.3333, 0.2606], ["O", 0.7551, 0.9903, 0.8548], ["O", 0.8292, 0.6635, 0.9645], ["O", 0.6637, 0.8599, 0.6434], ["O", 0.9684, 0.4781, 0.6421], ["Ga", 0.3659, 0.9942, 0.8715], ["O", 0.6817, 0.9784, 0.6945], ["Ga", 0.7458, 0.9001, 0.7246], ["Ga", 0.4722, 0.6647, 0.7347], ["O", 0.3391, 0.9464, 0.7693], ["O", 0.3532, 0.0037, 0.9118], ["O", 0.6592, 0.6261, 0.9075], ["O", 0.8436, 0.1688, 0.6431], ["O", 0.1382, 0.0895, 0.9069], ["O", 0.1747, 0.0215, 0.6904], ["Ga", 0.4079, 0.4049, 0.8136], ["O", 0.3718, 0.5759, 0.908], ["Ga", 0.4975, 0.3587, 0.6695], ["Ga", 0.6661, 0.2974, 0.7145], ["O", 0.6696, 0.7062, 0.7373], ["O", 0.6767, 0.4934, 0.6908], ["O", 0.4167, 0.7677, 0.8106], ["O", 0.8692, 0.884, 0.6947], ["O", 0.7538, 0.2997, 0.845], ["Ga", 0.7094, 0.1116, 0.8354], ["Ga", 0.6541, 0.8558, 0.8851], ["O", 0.3336, 0.3584, 0.6891], ["O", 0.9982, 0.8956, 0.8575], ["Ga", 0.0038, 0.6595, 0.938], ["Ga", 0.4904, 0.915, 0.7802], ["Ga", 0.2327, 0.6968, 0.8267], ["O", 0.075, 0.0065, 0.7973], ["O", 0.3494, 0.8953, 0.6965], ["O", 0.0943, 0.8958, 0.7476], ["Ga", 0.0075, 0.8542, 0.6713], ["O", 0.4999, 0.2031, 0.6913], ["O", 0.6622, 0.3301, 0.9646], ["Ga", 0.5523, 0.2632, 0.8474], ["O", 0.9647, 0.7845, 0.9129], ["O", 0.4441, 0.6647, 0.6946], ["Ga", 0.8306, 0.5203, 0.6645], ["Ga", 0.9021, 0.4753, 0.8341], ["O", 0.821, 0.1618, 0.9637], ["O", 0.6536, 0.07, 0.7955], ["O", 0.5664, 0.6972, 0.8606], ["O", 0.5022, 0.9784, 0.9622], ["O", 0.9892, 0.6806, 0.686], ["O", 0.8492, 0.3776, 0.6929], ["O", 0.1793, 0.3413, 0.9628], ["Ga", 0.0043, 0.5557, 0.7688], ["O", 0.5986, 0.3963, 0.7446], ["O", 0.6634, 0.8189, 0.964], ["O", 0.707, 0.2314, 0.751], ["O", 0.0134, 0.3767, 0.7634], ["Ga", 0.1546, 0.8921, 0.787], ["O", 0.6654, 0.3678, 0.6422], ["Ga", 0.3268, 0.4547, 0.9384], ["O", 0.3346, 0.4029, 0.8522], ["Ga", 0.312, 0.1435, 0.9264], ["Ga", 0.0961, 0.3235, 0.8268], ["O", 0.9993, 0.993, 0.9628], ["O", 0.1344, 0.4817, 0.691], ["O", 0.544, 0.8541, 0.7473], ["Ga", 0.6576, 0.3422, 0.7777], ["O", 0.1722, 0.8746, 0.6437], ["O", 0.5281, 0.8847, 0.9093], ["O", 0.8681, 0.0386, 0.7522], ["Ga", 0.833, 0.1798, 0.7714], ["O", 0.3586, 0.5286, 0.7591], ["Sn", 0.9249, 0.9886, 0.8317], ["O", 0.9147, 0.1796, 0.8102], ["O", 0.8521, 0.498, 0.9175], ["O", 0.4995, 0.5104, 0.9638], ["O", 0.8895, 0.5635, 0.7386], ["O", 0.4799, 0.4941, 0.6433], ["O", 0.1036, 0.7073, 0.799], ["O", 0.1636, 0.6658, 0.7398], ["O", 0.1611, 0.3636, 0.6425], ["O", 0.9926, 0.1784, 0.6879], ["O", 0.3385, 0.1663, 0.9647], ["Ga", 0.3415, 0.0358, 0.6707], ["O", 0.1649, 0.8148, 0.9629], ["Ga", 0.6713, 0.6654, 0.9466], ["Sn", 0.5707, 0.6884, 0.8159], ["O", 0.0931, 0.4967, 0.8326], ["Ga", 0.8008, 0.3327, 0.9398], ["Ga", 0.0394, 0.0341, 0.7575], ["O", 0.5205, 0.3122, 0.8079], ["Ga", 0.8424, 0.0099, 0.6679], ["O", 0.5247, 0.0688, 0.8484], ["Ga", 0.6862, 0.0301, 0.934], ["Ga", 0.1854, 0.3718, 0.7592], ["Ga", 0.4731, 0.5165, 0.8833], ["Ga", 0.031, 0.5627, 0.7086], ["O", 0.3473, 0.1519, 0.8594], ["O", 0.0651, 0.1835, 0.854], ["O", 0.4797, 0.9919, 0.6442], ["Ga", 0.2453, 0.863, 0.7315], ["O", 0.1567, 0.7032, 0.9102], ["O", 0.5957, 0.4316, 0.8677], ["Sn", 0.3408, 0.8165, 0.9332], ["O", 0.2218, 0.3277, 0.7981], ["O", 0.1642, 0.208, 0.7399], ["O", 0.9821, 0.4948, 0.9631], ["Ga", 0.1655, 0.1889, 0.6978], ["Ga", 0.9666, 0.9551, 0.9232], ["Ga", 0.2307, 0.2201, 0.8748], ["O", 0.226, 0.8206, 0.8547], ["O", 0.8496, 0.6819, 0.6418], ["Ga", 0.0539, 0.7794, 0.877], ["O", 0.3579, 0.1826, 0.6429], ["O", 0.3306, 0.6642, 0.9629], ["Ga", 0.7592, 0.5408, 0.8898], ["O", 0.8407, 0.4639, 0.7951], ["O", 0.7659, 0.8406, 0.8054], ["O", 0.907, 0.6051, 0.8607], ["O", 0.7247, 0.1903, 0.9128], ["O", 0.3644, 0.3288, 0.91], ["Ga", 0.7284, 0.5778, 0.7281], ["Sn", 0.4948, 0.8481, 0.6726], ["Ga", 0.3053, 0.5036, 0.6707], ["O", 0.9794, 0.9855, 0.6426], ["O", 0.7945, 0.9455, 0.9143], ["O", 0.3472, 0.6755, 0.6439], ["Ga", 0.9817, 0.3313, 0.6686]]}, "structure_after_r2scan": {"lattice_angstrom": [[9.228, 5.328, 0.0], [-9.228, 5.328, 0.0], [0.0, 0.0, 45.171]], "sites_fractional": [["Si", 0.9965, 0.4993, 0.6066], ["Si", 0.1683, 0.8419, 0.6083], ["Si", 0.9991, 0.0004, 0.6068], ["Si", 0.1675, 0.3402, 0.6069], ["Si", 0.3356, 0.6702, 0.6076], ["Si", 0.3386, 0.172, 0.6074], ["Si", 0.4987, 0.5022, 0.6076], ["Si", 0.6673, 0.8386, 0.6074], ["Si", 0.4986, 0.0019, 0.6076], ["Si", 0.6673, 0.3416, 0.6069], ["Si", 0.8373, 0.6726, 0.6065], ["Si", 0.8359, 0.1695, 0.6072], ["C", 0.1663, 0.6697, 0.5947], ["C", 0.3347, 0.0034, 0.5928], ["C", 0.1677, 0.1697, 0.5943], ["C", 0.3338, 0.5038, 0.5926], ["C", 0.4997, 0.8363, 0.593], ["C", 0.4998, 0.3372, 0.5922], ["C", 0.6664, 0.6697, 0.5939], ["C", 0.8333, 0.0021, 0.5925], ["C", 0.6665, 0.1698, 0.5944], ["C", 0.8335, 0.5037, 0.5919], ["C", 0.0018, 0.8369, 0.5921], ["C", 0.9993, 0.3346, 0.5921], ["Si", 0.1669, 0.6677, 0.552], ["Si", 0.3339, 0.0008, 0.5513], ["Si", 0.1673, 0.1675, 0.5518], ["Si", 0.3339, 0.5011, 0.5512], ["Si", 0.5002, 0.8341, 0.5513], ["Si", 0.5003, 0.3344, 0.5511], ["Si", 0.6668, 0.6674, 0.5517], ["Si", 0.8336, 0.0006, 0.5512], ["Si", 0.6668, 0.1674, 0.5518], ["Si", 0.8337, 0.501, 0.5509], ["Si", 0.0009, 0.8343, 0.551], ["Si", 0.0001, 0.3337, 0.551], ["C", 0.1667, 0.5, 0.5371], ["C", 0.3333, 0.8333, 0.5371], ["C", 0.1667, 1.0, 0.5371], ["C", 0.3333, 0.3333, 0.5371], ["C", 0.5, 0.6667, 0.5371], ["C", 0.5, 0.1667, 0.5371], ["C", 0.6667, 0.5, 0.5371], ["C", 0.8333, 0.8333, 0.5371], ["C", 0.6667, 1.0, 0.5371], ["C", 0.8333, 0.3333, 0.5371], ["C", 0.0, 0.6667, 0.5371], ["C", 0.0, 0.1667, 0.5371], ["Si", 0.1667, 0.5, 0.4952], ["Si", 0.3333, 0.8333, 0.4952], ["Si", 0.1667, 1.0, 0.4952], ["Si", 0.3333, 0.3333, 0.4952], ["Si", 0.5, 0.6667, 0.4952], ["Si", 0.5, 0.1667, 0.4952], ["Si", 0.6667, 0.5, 0.4952], ["Si", 0.8333, 0.8333, 0.4952], ["Si", 0.6667, 1.0, 0.4952], ["Si", 0.8333, 0.3333, 0.4952], ["Si", 0.0, 0.6667, 0.4952], ["Si", 0.0, 0.1667, 0.4952], ["C", 0.1667, 0.6667, 0.4812], ["C", 0.3333, 0.0, 0.4812], ["C", 0.1667, 0.1667, 0.4812], ["C", 0.3333, 0.5, 0.4812], ["C", 0.5, 0.8333, 0.4812], ["C", 0.5, 0.3333, 0.4812], ["C", 0.6667, 0.6667, 0.4812], ["C", 0.8333, 0.0, 0.4812], ["C", 0.6667, 0.1667, 0.4812], ["C", 0.8333, 0.5, 0.4812], ["C", 0.0, 0.8333, 0.4812], ["C", 0.0, 0.3333, 0.4812], ["Si", 0.1667, 0.6667, 0.4394], ["Si", 0.3333, 0.0, 0.4394], ["Si", 0.1667, 0.1667, 0.4394], ["Si", 0.3333, 0.5, 0.4394], ["Si", 0.5, 0.8333, 0.4394], ["Si", 0.5, 0.3333, 0.4394], ["Si", 0.6667, 0.6667, 0.4394], ["Si", 0.8333, 0.0, 0.4394], ["Si", 0.6667, 0.1667, 0.4394], ["Si", 0.8333, 0.5, 0.4394], ["Si", 0.0, 0.8333, 0.4394], ["Si", 0.0, 0.3333, 0.4394], ["C", 1.0, 0.5, 0.4256], ["C", 0.1667, 0.8333, 0.4256], ["C", 0.0, 0.0, 0.4256], ["C", 0.1667, 0.3333, 0.4256], ["C", 0.3333, 0.6667, 0.4256], ["C", 0.3333, 0.1667, 0.4256], ["C", 0.5, 0.5, 0.4256], ["C", 0.6667, 0.8333, 0.4256], ["C", 0.5, 1.0, 0.4256], ["C", 0.6667, 0.3333, 0.4256], ["C", 0.8333, 0.6667, 0.4256], ["C", 0.8333, 0.1667, 0.4256], ["Si", 1.0, 0.5, 0.3837], ["Si", 0.1667, 0.8333, 0.3837], ["Si", 0.0, 0.0, 0.3837], ["Si", 0.1667, 0.3333, 0.3837], ["Si", 0.3333, 0.6667, 0.3837], ["Si", 0.3333, 0.1667, 0.3837], ["Si", 0.5, 0.5, 0.3837], ["Si", 0.6667, 0.8333, 0.3837], ["Si", 0.5, 1.0, 0.3837], ["Si", 0.6667, 0.3333, 0.3837], ["Si", 0.8333, 0.6667, 0.3837], ["Si", 0.8333, 0.1667, 0.3837], ["C", 0.1667, 0.6667, 0.3698], ["C", 0.3333, 0.0, 0.3698], ["C", 0.1667, 0.1667, 0.3698], ["C", 0.3333, 0.5, 0.3698], ["C", 0.5, 0.8333, 0.3698], ["C", 0.5, 0.3333, 0.3698], ["C", 0.6667, 0.6667, 0.3698], ["C", 0.8333, 0.0, 0.3698], ["C", 0.6667, 0.1667, 0.3698], ["C", 0.8333, 0.5, 0.3698], ["C", 0.0, 0.8333, 0.3698], ["C", 0.0, 0.3333, 0.3698], ["H", 0.1667, 0.6667, 0.3461], ["H", 0.3333, 0.0, 0.3461], ["H", 0.1667, 0.1667, 0.3461], ["H", 0.3333, 0.5, 0.3461], ["H", 0.5, 0.8333, 0.3461], ["H", 0.5, 0.3333, 0.3461], ["H", 0.6667, 0.6667, 0.3461], ["H", 0.8333, 0.0, 0.3461], ["H", 0.6667, 0.1667, 0.3461], ["H", 0.8333, 0.5, 0.3461], ["H", 0.0, 0.8333, 0.3461], ["H", 0.0, 0.3333, 0.3461], ["Si", 0.9987, 0.4963, 0.9994], ["Si", 0.1669, 0.8284, 0.9988], ["Si", 0.0009, 0.9963, 0.9979], ["Si", 0.1697, 0.3315, 0.9981], ["Si", 0.3335, 0.6649, 0.9991], ["Si", 0.334, 0.1632, 0.9995], ["Si", 0.4997, 0.4976, 0.0004], ["Si", 0.6663, 0.8299, 1.0], ["Si", 0.5014, 0.995, 0.9984], ["Si", 0.6662, 0.3302, 0.9994], ["Si", 0.8341, 0.6633, 0.0005], ["Si", 0.8327, 0.1628, 0.9995], ["C", 0.1653, 0.6618, 0.0138], ["C", 0.3332, 0.9948, 0.013], ["C", 0.1654, 0.1627, 0.0132], ["C", 0.3327, 0.4976, 0.0137], ["C", 0.4994, 0.8292, 0.014], ["C", 0.4988, 0.3304, 0.0139], ["C", 0.6663, 0.6631, 0.0142], ["C", 0.8331, 0.996, 0.0135], ["C", 0.6647, 0.1616, 0.0138], ["C", 0.8323, 0.4961, 0.0144], ["C", 0.0007, 0.8299, 0.0136], ["C", 0.0003, 0.3293, 0.0129], ["Si", 0.1667, 0.6663, 0.0553], ["Si", 0.3337, 0.9992, 0.055], ["Si", 0.1665, 0.1664, 0.055], ["Si", 0.3334, 0.5001, 0.0553], ["Si", 0.5003, 0.8332, 0.0554], ["Si", 0.5003, 0.3334, 0.0554], ["Si", 0.6669, 0.6665, 0.0557], ["Si", 0.8339, 0.9999, 0.0552], ["Si", 0.6663, 0.1659, 0.0553], ["Si", 0.8337, 0.4998, 0.0556], ["Si", 0.001, 0.8335, 0.0552], ["Si", 0.0006, 0.3331, 0.055], ["C", 0.1667, 0.5, 0.0696], ["C", 0.3333, 0.8333, 0.0696], ["C", 0.1667, 1.0, 0.0696], ["C", 0.3333, 0.3333, 0.0696], ["C", 0.5, 0.6667, 0.0696], ["C", 0.5, 0.1667, 0.0696], ["C", 0.6667, 0.5, 0.0696], ["C", 0.8333, 0.8333, 0.0696], ["C", 0.6667, 1.0, 0.0696], ["C", 0.8333, 0.3333, 0.0696], ["C", 0.0, 0.6667, 0.0696], ["C", 0.0, 0.1667, 0.0696], ["Si", 0.1667, 0.5, 0.1115], ["Si", 0.3333, 0.8333, 0.1115], ["Si", 0.1667, 1.0, 0.1115], ["Si", 0.3333, 0.3333, 0.1115], ["Si", 0.5, 0.6667, 0.1115], ["Si", 0.5, 0.1667, 0.1115], ["Si", 0.6667, 0.5, 0.1115], ["Si", 0.8333, 0.8333, 0.1115], ["Si", 0.6667, 1.0, 0.1115], ["Si", 0.8333, 0.3333, 0.1115], ["Si", 0.0, 0.6667, 0.1115], ["Si", 0.0, 0.1667, 0.1115], ["C", 0.1667, 0.6667, 0.1254], ["C", 0.3333, 0.0, 0.1254], ["C", 0.1667, 0.1667, 0.1254], ["C", 0.3333, 0.5, 0.1254], ["C", 0.5, 0.8333, 0.1254], ["C", 0.5, 0.3333, 0.1254], ["C", 0.6667, 0.6667, 0.1254], ["C", 0.8333, 0.0, 0.1254], ["C", 0.6667, 0.1667, 0.1254], ["C", 0.8333, 0.5, 0.1254], ["C", 0.0, 0.8333, 0.1254], ["C", 0.0, 0.3333, 0.1254], ["Si", 0.1667, 0.6667, 0.1672], ["Si", 0.3333, 0.0, 0.1672], ["Si", 0.1667, 0.1667, 0.1672], ["Si", 0.3333, 0.5, 0.1672], ["Si", 0.5, 0.8333, 0.1672], ["Si", 0.5, 0.3333, 0.1672], ["Si", 0.6667, 0.6667, 0.1672], ["Si", 0.8333, 0.0, 0.1672], ["Si", 0.6667, 0.1667, 0.1672], ["Si", 0.8333, 0.5, 0.1672], ["Si", 0.0, 0.8333, 0.1672], ["Si", 0.0, 0.3333, 0.1672], ["C", 1.0, 0.5, 0.181], ["C", 0.1667, 0.8333, 0.181], ["C", 0.0, 0.0, 0.181], ["C", 0.1667, 0.3333, 0.181], ["C", 0.3333, 0.6667, 0.181], ["C", 0.3333, 0.1667, 0.181], ["C", 0.5, 0.5, 0.181], ["C", 0.6667, 0.8333, 0.181], ["C", 0.5, 1.0, 0.181], ["C", 0.6667, 0.3333, 0.181], ["C", 0.8333, 0.6667, 0.181], ["C", 0.8333, 0.1667, 0.181], ["Si", 1.0, 0.5, 0.223], ["Si", 0.1667, 0.8333, 0.223], ["Si", 0.0, 0.0, 0.223], ["Si", 0.1667, 0.3333, 0.223], ["Si", 0.3333, 0.6667, 0.223], ["Si", 0.3333, 0.1667, 0.223], ["Si", 0.5, 0.5, 0.223], ["Si", 0.6667, 0.8333, 0.223], ["Si", 0.5, 1.0, 0.223], ["Si", 0.6667, 0.3333, 0.223], ["Si", 0.8333, 0.6667, 0.223], ["Si", 0.8333, 0.1667, 0.223], ["C", 0.1667, 0.6667, 0.2369], ["C", 0.3333, 0.0, 0.2369], ["C", 0.1667, 0.1667, 0.2369], ["C", 0.3333, 0.5, 0.2369], ["C", 0.5, 0.8333, 0.2369], ["C", 0.5, 0.3333, 0.2369], ["C", 0.6667, 0.6667, 0.2369], ["C", 0.8333, 0.0, 0.2369], ["C", 0.6667, 0.1667, 0.2369], ["C", 0.8333, 0.5, 0.2369], ["C", 0.0, 0.8333, 0.2369], ["C", 0.0, 0.3333, 0.2369], ["H", 0.1667, 0.6667, 0.2606], ["H", 0.3333, 0.0, 0.2606], ["H", 0.1667, 0.1667, 0.2606], ["H", 0.3333, 0.5, 0.2606], ["H", 0.5, 0.8333, 0.2606], ["H", 0.5, 0.3333, 0.2606], ["H", 0.6667, 0.6667, 0.2606], ["H", 0.8333, 0.0, 0.2606], ["H", 0.6667, 0.1667, 0.2606], ["H", 0.8333, 0.5, 0.2606], ["H", 0.0, 0.8333, 0.2606], ["H", 0.0, 0.3333, 0.2606], ["O", 0.7726, 0.9787, 0.8549], ["O", 0.8289, 0.6617, 0.9642], ["O", 0.6675, 0.8578, 0.6435], ["O", 0.9696, 0.4743, 0.6421], ["Ga", 0.3866, 0.9858, 0.8708], ["O", 0.688, 0.973, 0.6949], ["Ga", 0.7533, 0.8928, 0.7249], ["Ga", 0.4838, 0.656, 0.7341], ["O", 0.3541, 0.9388, 0.7695], ["O", 0.3624, 0.9937, 0.9112], ["O", 0.6676, 0.6241, 0.9071], ["O", 0.8481, 0.1664, 0.6434], ["O", 0.1514, 0.0843, 0.9077], ["O", 0.1808, 0.0176, 0.6902], ["Ga", 0.424, 0.3932, 0.8137], ["O", 0.3765, 0.5602, 0.908], ["Ga", 0.5039, 0.3557, 0.6696], ["Ga", 0.6732, 0.2856, 0.7147], ["O", 0.6805, 0.6978, 0.7374], ["O", 0.6815, 0.4922, 0.6907], ["O", 0.4343, 0.7591, 0.8099], ["O", 0.8768, 0.8811, 0.6948], ["O", 0.775, 0.2938, 0.8452], ["Ga", 0.7331, 0.1059, 0.8351], ["Ga", 0.663, 0.8466, 0.8849], ["O", 0.3396, 0.355, 0.6893], ["O", 0.0382, 0.8991, 0.8576], ["Ga", 0.0082, 0.652, 0.9381], ["Ga", 0.5064, 0.9093, 0.78], ["Ga", 0.2502, 0.6874, 0.8262], ["O", 0.0882, 0.9977, 0.797], ["O", 0.3581, 0.8914, 0.6963], ["O", 0.1093, 0.8884, 0.7475], ["Ga", 0.013, 0.8502, 0.6711], ["O", 0.5063, 0.1986, 0.6916], ["O", 0.6649, 0.3261, 0.9642], ["Ga", 0.575, 0.2584, 0.848], ["O", 0.969, 0.7743, 0.9121], ["O", 0.4515, 0.6606, 0.6944], ["Ga", 0.8343, 0.5167, 0.6646], ["Ga", 0.9208, 0.4707, 0.8343], ["O", 0.8246, 0.1604, 0.9636], ["O", 0.6704, 0.0602, 0.7956], ["O", 0.5695, 0.6884, 0.8604], ["O", 0.5038, 0.9766, 0.9623], ["O", 0.9927, 0.676, 0.6864], ["O", 0.854, 0.3728, 0.693], ["O", 0.1826, 0.3376, 0.9625], ["Ga", 0.0194, 0.5484, 0.7688], ["O", 0.6132, 0.3873, 0.7447], ["O", 0.6647, 0.8206, 0.9637], ["O", 0.7219, 0.2232, 0.7511], ["O", 0.0283, 0.3693, 0.7643], ["Ga", 0.169, 0.884, 0.7868], ["O", 0.6672, 0.3663, 0.6423], ["Ga", 0.3326, 0.4347, 0.9375], ["O", 0.3498, 0.3912, 0.8521], ["Ga", 0.3272, 0.1354, 0.9261], ["Ga", 0.1109, 0.3137, 0.8269], ["O", 0.9991, 0.9877, 0.9627], ["O", 0.1411, 0.4795, 0.6906], ["O", 0.5575, 0.8459, 0.7471], ["Ga", 0.676, 0.3365, 0.7777], ["O", 0.1743, 0.8705, 0.6438], ["O", 0.5363, 0.872, 0.9099], ["O", 0.8791, 0.0279, 0.7527], ["Ga", 0.8484, 0.172, 0.7714], ["O", 0.3721, 0.522, 0.7591], ["Sn", 0.9448, 0.9769, 0.8325], ["O", 0.9292, 0.1711, 0.8107], ["O", 0.8583, 0.4895, 0.9174], ["O", 0.5041, 0.5097, 0.9636], ["O", 0.9029, 0.5594, 0.7393], ["O", 0.4809, 0.4906, 0.6435], ["O", 0.1212, 0.7002, 0.7992], ["O", 0.1758, 0.6589, 0.7395], ["O", 0.1641, 0.3611, 0.6425], ["O", 0.9993, 0.1761, 0.6882], ["O", 0.3396, 0.1636, 0.9645], ["Ga", 0.3474, 0.0324, 0.6706], ["O", 0.1658, 0.8119, 0.9627], ["Ga", 0.6735, 0.6663, 0.9461], ["Sn", 0.5845, 0.6793, 0.816], ["O", 0.1107, 0.4887, 0.8328], ["Ga", 0.8, 0.3226, 0.9393], ["Ga", 0.0515, 0.0243, 0.7571], ["O", 0.5399, 0.3052, 0.8083], ["Ga", 0.8489, 0.0079, 0.6682], ["O", 0.5483, 0.0628, 0.849], ["Ga", 0.6956, 0.0191, 0.9343], ["Ga", 0.1999, 0.364, 0.7595], ["Ga", 0.4836, 0.5078, 0.8832], ["Ga", 0.039, 0.5601, 0.7085], ["O", 0.3691, 0.1448, 0.8598], ["O", 0.081, 0.1737, 0.854], ["O", 0.4822, 0.9883, 0.6443], ["Ga", 0.2592, 0.856, 0.7317], ["O", 0.1634, 0.698, 0.9104], ["O", 0.6141, 0.4291, 0.8675], ["Sn", 0.3491, 0.8127, 0.9333], ["O", 0.2383, 0.3199, 0.7983], ["O", 0.174, 0.1998, 0.7399], ["O", 0.9854, 0.4923, 0.9635], ["Ga", 0.1718, 0.1846, 0.6977], ["Ga", 0.9781, 0.9479, 0.9231], ["Ga", 0.2454, 0.2059, 0.8743], ["O", 0.2494, 0.8085, 0.8554], ["O", 0.8539, 0.6789, 0.6421], ["Ga", 0.0763, 0.7706, 0.8777], ["O", 0.3627, 0.1801, 0.6432], ["O", 0.3326, 0.6636, 0.9631], ["Ga", 0.7757, 0.5453, 0.8896], ["O", 0.8573, 0.4588, 0.7955], ["O", 0.7864, 0.8215, 0.8075], ["O", 0.9246, 0.6016, 0.8607], ["O", 0.7246, 0.1769, 0.9129], ["O", 0.3813, 0.3195, 0.9101], ["Ga", 0.7403, 0.5702, 0.7281], ["Sn", 0.5018, 0.8445, 0.6724], ["Ga", 0.3124, 0.5001, 0.6702], ["O", 0.9821, 0.9823, 0.6427], ["O", 0.8049, 0.9378, 0.9142], ["O", 0.3517, 0.6733, 0.644], ["Ga", 0.9879, 0.3286, 0.6686]]}, "definitions": "The barrier for holes is the channel's valence edge less the insulator's, and that for electrons is the insulator's conduction edge less the channel's. By our own rule, the glass's valence edge passes over one filled level for every 20 anions, which in oxides usually puts it 0.2 to 0.7 eV under the highest, and with nitrogen can put it further. Its conduction edge passes over up to as many empty levels that are spread over fewer than ten atoms.", "run_times": ["r²SCAN and HSE06 on the channel's crystal (8 atoms): 8 s on 16 vCPUs (Intel Xeon).", "melt, quench and vibrations of the glass with PET-MAD, 6 runs (125 atoms): 1,411 to 2,891 s each on 4 vCPUs (AMD EPYC, Intel Xeon).", "r²SCAN relaxation of the glass in the DFT code, 6 runs (125 atoms): 175 to 700 s each on 16 vCPUs (Intel Xeon).", "levels of the glass in the DFT code, once with HSE06 and twice with dielectric-dependent PBE0, 6 runs (125 atoms): 685 to 1,066 s each on 16 vCPUs (Intel Xeon).", "melt and quench of the insulator on the channel with PET-MAD, 10 runs (292 atoms): 824 to 1,701 s each on 16 vCPUs (AMD EPYC, Intel Xeon).", "r²SCAN relaxation of the stack in the DFT code, 10 runs (388 atoms): 223 to 685 s each on 16 vCPUs (Intel Xeon)."]}